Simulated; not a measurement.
{"formula": "AgInF5", "space_group": "Immm", "property": "a calculation that gave no result", "of": {"calculation": "magnetocrystalline anisotropy", "settings": {"functional": "r2SCAN", "self-consistent": false}}, "method": {"name": "magnetocrystalline anisotropy, for the crystal as relaxed in r²SCAN", "program": "dft"}, "notes": ["The remaining notes are on the crystal's structure and ground state.", "r²SCAN can choose the wrong magnetic order, or give one to a crystal that really has none."], "caution": "The crystal's structure or ground state is in some doubt; see the notes after the results.", "structure": {"cell": {"a": 4.082, "b": 6.689, "c": 8.209}, "sites": [["Ag", "2a", 0, 0, 0], ["In", "2c", 0.5, 0.5, 0], ["F", "2d", 0.5, 0, 0.5], ["F", "4h", 0, 0.307, 0.5], ["F", "4i", 0, 0, 0.2462]], "relaxed_in": "r²SCAN", "starting_structure": "a calculated one from the Alexandria database"}, "ground_state": {"method": "r²SCAN", "program": "dft", "energy_above_hull_meV_per_atom": 74, "magnetic_order": "antiferromagnetic"}, "notes_on_the_results": {"notes": ["The anisotropy is not settled, since second variation couldn't be solved, and self-consistent runs alone aren't made for an order of so low a symmetry. The finest k-mesh has 75 points, with a smearing of 0.05 eV.", "The remaining notes are on the crystal's structure and ground state.", "Without a U, the gap in r²SCAN of a compound with moments on an open d shell can be several times too narrow."]}, "run_times": {"this_calculation": ["r²SCAN single point with force-theorem magnetic anisotropy, stopped by an error (14 atoms, 75 k-points, spin-polarised): 27 s on 16 vCPUs (AMD EPYC).", "r²SCAN single point (14 atoms, 75 k-points, spin-polarised): 42 s on 4 vCPUs (AMD EPYC).", "pymatgen, Ewald sums of magnetic dipoles: 1 s on 4 vCPUs (AMD EPYC).", "Together these used 10 vCPU-minutes."]}}